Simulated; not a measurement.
{"formula": "Co3In2Ge2", "space_group": "C2/m", "property": "plasma frequency and Fermi velocity", "method": {"name": "r²SCAN", "program": "The DFT code and BoltzTraP2 26.3.1", "known_error": "In our tests on 28 metals, its plasma frequencies missed the measured ones by 13% in the median and were mostly too high, most of all in the magnets Fe and FeSn, at 1.7 and 2.6 times the measured."}, "notes": ["BoltzTraP2 interpolated the bands from 3877 irreducible k-points. The sums over the Fermi surface are at 300 K, without spin–orbit coupling, averaged over magnetic domains. The plasma frequency is Drude's, unscreened. All electrons are taken to have one mean free path λ, which isn't calculated. Correlations that make electrons heavier are left out.", "These are the figures of the magnetic order that is given, and can change much with that order.", "The remaining notes are on the crystal's structure and ground state.", "r²SCAN puts the magnetic metals Cr, Fe and Co too low in energy beside many of their compounds, so one that has been made can seem unstable, most of all where that element is among its competing phases.", "r²SCAN can give a metal moments that are too large, or that the real one lacks, and can choose the wrong order."], "values": {"plasma_frequency_eV": 2.31, "rms_fermi_velocity_1e5_m_per_s": 2.84, "resistivity_times_mean_free_path_1e-16_ohm_m2": 28.0, "lowest_plasma_frequency_eV": 2.06, "highest_plasma_frequency_eV": 2.52, "resistivity_times_mean_free_path_along_best_axis_1e-16_ohm_m2": 24.7, "resistivity_times_mean_free_path_along_worst_axis_1e-16_ohm_m2": 35.0}, "structure": {"cell": {"a": 12.294, "b": 3.919, "c": 4.829, "beta": 106.75}, "sites": [["Co", "2a", 0, 0, 0], ["Co", "4i", 0.2207, 0, 0.1433], ["In", "4i", 0.1296, 0, 0.564], ["Ge", "4i", 0.384, 0, 0.9789]], "relaxed_in": "r²SCAN", "starting_structure": "a calculated one from the Alexandria database"}, "ground_state": {"method": "r²SCAN", "program": "dft", "energy_above_hull_meV_per_atom": 140, "magnetic_order": "antiferromagnetic"}, "notes_on_the_results": {"notes": ["The plasma frequency is 2.52 eV along b, 2.34 at 21° from [101] and 2.06 at 27° from c, with a root mean square of 2.31. On their own k-mesh, these sums have 0.41 states per eV and atom at the Fermi level.", "The resistivity times λ is 24.7 × 10⁻¹⁶ Ω m² along b, 26.3 at 28° from [101] and 35.0 at 20° from [10−1], with a harmonic mean of 28.0."]}, "run_times": {"this_property": ["r²SCAN single point with band energies, 15 runs (14 atoms, 480 k-points, spin-polarised): from 59 s (bands at 320 k-points) to 3.7 min (bands at 553 k-points) on 16 vCPUs, summing to 34 min.", "BoltzTraP2, band interpolation and Boltzmann transport, 3 runs (14 atoms, 12 bands): from 5 s (170 irreducible k-points) to 10 s (1,348 irreducible k-points) on 4 vCPUs (AMD EPYC), summing to 21 s.", "BoltzTraP2, band interpolation and Boltzmann transport (14 atoms, 12 bands, 3,877 irreducible k-points): 31 s on 32 vCPUs (Intel Xeon).", "Together these used 9.4 vCPU-hours."]}}